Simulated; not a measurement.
{"guest": "Mo", "face": "δ-Ni₂Si(100)", "about": "Mo in place of Si, from the face inwards. That bears on whether it gathers at the face of a growing film of Ni2Si, or is buried in it. The face was cut from the crystal with a = 5.02, b = 3.71, c = 7.04 Å, with Ni outermost.", "method": "Plane-wave PAW DFT in VASP 6.6.1, with its usual datasets at 450 eV. rev-vdW-DF2 made the structures, from the proposals of the learned potential PET-MAD. RPBE, BEEF-vdW and r²SCAN+rVV10 are single points on those, with all lengths scaled to each one's own lattice. The face is an ideal one, in a small cell with no other defect, and energies are electronic unless they say otherwise. The slab is Ni40Si20, 11.9 Å thick with its lowest 24 atoms held, in a cell of 0.52 nm² by 25.6 Å. Its k-mesh is 3×3 for structures and 4×5 shifted for energies, which are extrapolated from a Gaussian smearing of 0.2 eV, and have a dipole correction. The slab's runs have no spin, and each state was tested for a magnet from one start in rev-vdW-DF2. As the clean slab relaxed, an atom moved by 0.44 Å from the ideal cut. Against rev-vdW-DF2's, lengths are +1.2% in RPBE, +0.7% in BEEF-vdW, -0.9% in r²SCAN+rVV10. The guest is counted from solid Mo, and the atom that it replaces from solid Si, which needn't be in equilibrium with this compound.", "search": "One Si atom was replaced in each of 3 of its planes. At each site, PET-MAD relaxed 32 starts up to 1.5 Å off the site, and DFT the lowest one or two that stayed within 2.4 Å of it and left the other atoms on theirs. Any structure in which whole planes of the film had slid was set aside, even if lower, since these values are for the unfaulted film. The guest may be lower between the atoms, on top of the face, or where a neighbour has filled the site, none of which is sought here, and nor is any barrier.", "known_errors": ["Our check against measurements, mostly quoted ones, had only lone atoms in pure metals, with no halogen and only two on a lattice site. It added the interstitials' zero-point energies. For the deepest H's energy against the enthalpy of solution in the bulk, in 14 cases (H), rev-vdW-DF2 was off by a mean 0.11 eV (24% of their mean size), and by 21% in the changes between them, which met our mark. The first figure is 42% in RPBE, 52% in BEEF-vdW and 23% in r²SCAN+rVV10. For the face's state against the deepest, beside the enthalpy of segregation, in 15 cases (C, S, Si and H), rev-vdW-DF2 was off by a mean 0.29 eV (23% of their mean size), and by 56% in the changes between them, which missed our mark. The first figure is 25% in RPBE, 25% in BEEF-vdW and 30% in r²SCAN+rVV10. Those on a lattice site were off by 0.70 eV (50%) and 0.75 eV (79%), against measurements that we had marked beforehand as weak.", "In random samples, the differences between a case's states and tops moved by a mean 0.01 eV (1% of their mean size) and at most 0.10 eV, in 174 cases, with two more k-points each way in rev-vdW-DF2. Lone atoms' formation energies then moved by a mean 0.01 eV (1% of their mean size) and at most 0.14 eV, in 171 cases. The Bader charges' grid wasn't tested.", "Our DFT code, a second code with its own datasets, differed on the energies between states and tops by a mean 0.02 eV (1% of their mean size) and at most 0.14 eV, in 122 cases, and in r²SCAN+rVV10 by a mean 0.02 eV (1% of their mean size) and at most 0.15 eV, in 122 cases. It didn't repeat the formation energies.", "On lattice sites, a larger slab moved those differences in rev-vdW-DF2 by a mean 0.11 eV (13% of their mean size) and at most 0.53 eV, in 18 cases, and the formation energies by a mean 0.09 eV (5% of their mean size) and at most 0.59 eV, in 20 cases.", "Between the atoms, a larger slab moved those differences in rev-vdW-DF2 by a mean 0.08 eV (4% of their mean size) and at most 0.37 eV, in 9 cases, and the formation energies by a mean 0.05 eV (4% of their mean size) and at most 0.20 eV, in 9 cases.", "With three times the starts, on the same potential, 1 of 119 states and 1 of 15 tops were new or over 0.05 eV lower."], "sites": [{"site_under_the_outermost_atoms_Å": 0.6, "the_guest_lies": "in the site", "formation_energy_eV": {"rev-vdW-DF2": 2.51, "RPBE": 2.5, "BEEF-vdW": 2.54, "r²SCAN+rVV10": 2.77, "range": "0.27 eV, 10% of their mean size", "signs": "agree"}, "energy_over_that_at_3.5_Å_eV": {"rev-vdW-DF2": -0.15, "RPBE": -0.16, "BEEF-vdW": -0.21, "r²SCAN+rVV10": -0.16, "range": "0.06 eV, 35% of their mean size", "signs": "agree"}, "in_rev-vdW-DF2": {"move_off_the_site_Å": 0.52, "height_over_the_clean_face's_outermost_atoms_Å": -1.12, "nearest_neighbours_Å": {"Ni": [2.38, 2.38, 2.43, 2.43, 2.45, 2.49, 2.49, 2.51, 2.67], "Si": [2.9]}, "bader_charge_e": 0.64, "largest_move_of_a_film_atom_Å": 0.2, "it_and_its_neighbours_Å": "Mo 0.00 0.00 -1.12; Ni 0.23 2.31 -0.62; Ni 2.04 -1.11 -0.62; Ni -0.25 -2.14 -0.01; Ni -1.91 1.01 -0.01; Ni -2.17 -1.14 -1.18; Ni -1.49 1.53 -2.39; Ni 0.42 -2.10 -2.39; Ni 2.14 1.13 -1.81; Ni 0.37 0.19 -3.75; Si -1.62 -0.85 -3.37"}}, {"site_under_the_outermost_atoms_Å": 3.1, "the_guest_lies": "in the site", "formation_energy_eV": {"rev-vdW-DF2": 2.77, "RPBE": 2.73, "BEEF-vdW": 2.81, "r²SCAN+rVV10": 3.01, "range": "0.28 eV, 10% of their mean size", "signs": "agree"}, "energy_over_that_at_3.5_Å_eV": {"rev-vdW-DF2": 0.11, "RPBE": 0.07, "BEEF-vdW": 0.05, "r²SCAN+rVV10": 0.08, "range": "0.06 eV, of values near zero", "signs": "agree"}, "in_rev-vdW-DF2": {"move_off_the_site_Å": 0.13, "height_over_the_clean_face's_outermost_atoms_Å": -2.95, "nearest_neighbours_Å": {"Ni": [2.4, 2.4, 2.4, 2.41, 2.42, 2.42, 2.43, 2.52, 2.65, 2.65]}, "bader_charge_e": 0.68, "largest_move_of_a_film_atom_Å": 0.13, "it_and_its_neighbours_Å": "Mo 0.00 0.00 -2.95; Ni -0.26 2.07 -1.78; Ni 1.56 -1.39 -1.78; Ni -2.06 -1.09 -2.37; Ni 2.13 1.12 -3.01; Ni -0.19 -2.24 -3.83; Ni -1.96 1.11 -3.83; Ni -0.33 -0.17 -0.55; Ni -0.29 -0.15 -5.45; Ni 0.27 2.24 -4.35; Ni 2.00 -1.04 -4.35"}}, {"site_under_the_outermost_atoms_Å": 3.5, "the_guest_lies": "in the site", "formation_energy_eV": {"rev-vdW-DF2": 2.66, "RPBE": 2.66, "BEEF-vdW": 2.75, "r²SCAN+rVV10": 2.93, "range": "0.27 eV, 10% of their mean size", "signs": "agree"}, "in_rev-vdW-DF2": {"move_off_the_site_Å": 0.2, "height_over_the_clean_face's_outermost_atoms_Å": -3.71, "nearest_neighbours_Å": {"Ni": [2.41, 2.42, 2.43, 2.43, 2.44, 2.44, 2.45, 2.55, 2.55, 2.59]}, "bader_charge_e": 0.69, "largest_move_of_a_film_atom_Å": 0.3, "it_and_its_neighbours_Å": "Mo 0.00 0.00 -3.71; Ni 2.14 1.13 -3.73; Ni -0.34 -0.18 -1.32; Ni -0.31 2.12 -4.86; Ni 1.57 -1.45 -4.86; Ni -0.25 -2.28 -2.88; Ni -2.02 1.08 -2.88; Ni -2.08 -1.10 -4.38; Ni 1.92 -1.04 -2.40; Ni 0.22 2.18 -2.40; Ni -0.30 -0.16 -6.28"}}], "doubts": ["Some of these results are doubtful; see the notes after them."], "notes_on_the_results": {"doubts": ["The clean slab may be a magnet, as its test with spin gave no usable energy.", "The state at 3.5 Å isn't the lowest that was found. A structure with one of the film's atoms moved by over 1.5 Å lies 0.25 eV lower, in rev-vdW-DF2 on the structures' mesh, and such structures weren't sought for themselves."]}, "run_times": ["rev-vdW-DF2 single points on a crystal at several volumes in VASP, 3 runs (1 to 12 atoms): 353 to 1,033 s each on 16 vCPUs (AMD EPYC).", "RPBE single points on a crystal at several volumes in VASP, 3 runs (1 to 12 atoms): 23 to 621 s each on 16 vCPUs (AMD EPYC).", "BEEF-vdW single points on a crystal at several volumes in VASP, 3 runs (1 to 12 atoms): 395 to 1,097 s each on 16 vCPUs (AMD EPYC).", "r²SCAN+rVV10 single points on a crystal at several volumes in VASP, 3 runs (1 to 12 atoms): 94 to 1,146 s each on 16 vCPUs (AMD EPYC).", "a search with the learned potential PET-MAD, 4 runs (60 atoms): 51 to 106 s each on 16 vCPUs (AMD EPYC, Intel Xeon).", "rev-vdW-DF2 relaxation of a slab in VASP, with the learned potential PET-MAD choosing the steps, 6 runs (60 atoms): 646 to 1,276 s each on 16 vCPUs (AMD EPYC, Intel Xeon).", "rev-vdW-DF2 single point on a slab in VASP, with Bader's charges by critic2, 4 runs (60 atoms): 438 to 538 s each on 16 vCPUs (AMD EPYC).", "RPBE, BEEF-vdW and r²SCAN+rVV10 single points on a slab in VASP, 4 runs (60 atoms): 1,812 to 3,356 s each on 16 vCPUs (AMD EPYC, Intel Xeon).", "rev-vdW-DF2 test for spin in VASP, 4 runs (60 atoms): 5,848 to 13,163 s each on 16 vCPUs (AMD EPYC, Intel Xeon)."]}